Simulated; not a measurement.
{"formula": "Sc6CoZn5", "space_group": "Cmmm", "property": "Bader charges", "method": {"name": "r²SCAN, with Bader's analysis of the density", "program": "our DFT code", "known_error": "In our tests on over 100 crystals, our DFT code's and VASP's mean charges of an element differed by 0.01 e in the median, and by about 0.3 e at most, in perchlorates, where our DFT code's match a calculation with all the electrons."}, "notes": ["A Bader charge is not an oxidation state: in a salt it's usually smaller, and in an alloy it also counts how the atoms share the space.", "Our own script averages the atoms' charges, and gives any maximum of the density on a bond between two like atoms of a non-metal or metalloid to those atoms.", "Electrons between the atoms, as in an electride, count as an atom's unless the density has a maximum there.", "The remaining notes are on the crystal's structure and ground state.", "r²SCAN puts the magnetic metals Cr, Fe and Co too low in energy beside many of their compounds, so one that has been made can seem unstable, most of all where that element is among its competing phases.", "r²SCAN can give a metal moments that are too large, or that the real one lacks, and can choose the wrong order."], "values": {"mean_charges_e": {"Sc": 1.45, "Co": -1.7, "Zn": -1.4}, "mean_basin_volumes_Å3": {"Sc": 12.1, "Co": 24.0, "Zn": 24.0}}, "structure": {"cell": {"a": 4.656, "b": 13.963, "c": 6.652}, "sites": [["Sc", "4k", 0, 0, 0.2401], ["Sc", "8n", 0, 0.3376, 0.244], ["Co", "2b", 0.5, 0, 0], ["Zn", "2c", 0.5, 0, 0.5], ["Zn", "4i", 0, 0.1679, 0], ["Zn", "4j", 0, 0.168, 0.5]], "relaxed_in": "r²SCAN", "starting_structure": "a calculated one from the Alexandria database"}, "ground_state": {"method": "r²SCAN", "program": "our DFT code", "energy_above_hull_meV_per_atom": 7, "magnetic_order": "antiferromagnetic"}, "run_times": {"this_property": ["Our DFT code, r²SCAN single point with Bader charges (24 atoms, 216 k-points, spin-polarised): 98 s on 16 vCPUs (AMD EPYC)."]}}